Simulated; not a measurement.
{"formula": "Tl2MnF8", "space_group": "P-1", "property": "band gap", "method": {"name": "HSE06, without phonons or spin–orbit coupling", "program": "dft", "known_error": "In our tests on 44 magnetic insulators of 3d metals, HSE06 missed the measured gap, mostly an edge of absorption, by 0.7 eV on average, and was usually too wide."}, "notes": ["Whether the gap is direct is judged in the zone of the magnetic cell, which is twice as large as the crystal's primitive cell and folds its bands.", "Spin–orbit coupling, which is left out, may narrow or close this gap.", "In our tests on 202 insulators with thallium, it took 0.15 eV off the gap in the median, and up to 1.0.", "HSE06 can hold up moments and open a false gap in a compound that is really a metal, as many with one d electron or a mixed valence are.", "HSE06 with spin–orbit coupling isn't set up here for magnets.", "The remaining notes are on the crystal's structure and ground state.", "r²SCAN+U can choose the wrong magnetic order, or give one to a crystal that really has none."], "caution": "The crystal's structure or ground state is in some doubt; see the notes after the results.", "values": {"band_gap_eV": 0.47, "gap_type": "indirect", "least_direct_gap_eV": 0.57, "band_gap_with_spin_orbit_eV": null, "sizes_of_the_largest_moments_within_atomic_spheres_μB": {"Mn": 4.11}}, "structure": {"cell": {"a": 4.418, "b": 5.735, "c": 6.626, "alpha": 71.16, "beta": 83.94, "gamma": 77.74}, "sites": [["Tl", "2i", 0.1748, 0.6701, 0.6402], ["Mn", "1a", 0, 0, 0], ["F", "2i", 0.1589, 0.9576, 0.3269], ["F", "2i", 0.1705, 0.317, 0.8762], ["F", "2i", 0.2888, 0.4035, 0.4333], ["F", "2i", 0.3449, 0.791, 0.8721]], "relaxed_in": "r²SCAN+U (U = 1.7 eV on Mn)", "starting_structure": "a calculated one from the Alexandria database"}, "ground_state": {"method": "r²SCAN+U", "program": "dft", "energy_above_hull_meV_per_atom": 85, "band_gap_eV": 0.0, "band_gap_with_spin_orbit_eV": 0.0, "magnetic_order": "antiferromagnetic"}, "notes_on_the_results": {"notes": ["The remaining notes are on the crystal's structure and ground state.", "The crystal comes out as a metal with its U, which suits insulators: a U favours moments, and an order of charges or orbitals that would open a gap can be missed."]}, "run_times": {"this_property": ["HSE06 single point with band energies, 3 runs (22 atoms, 60 k-points, spin-polarised): from 45 s (bands at 7 k-points) to 2.1 min (bands at 8 k-points) on 32 vCPUs (Intel Xeon), summing to 4.6 min.", "PBEsol+U single point, 2 runs (22 atoms, 12 k-points, spin-polarised): 6 s each on 4 vCPUs (Intel Xeon).", "PBEsol+U search for the lowest filling of the orbitals (22 atoms, 12 k-points, spin-polarised, light settings): 9 s on 4 vCPUs (Intel Xeon).", "Together these used 2.5 vCPU-hours."]}}